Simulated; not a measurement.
{"series": "Scattering at CoAl(110), with roughness on the atoms' scale", "what_changes": "the roughness", "about": "These values are gathered from the members' own records, and the series may have further members that aren't given here. A pair of members is compared in the methods that have both. The methods disagree on it if two put it in opposite orders, each by more than any stated margin, and it's otherwise too close to tell if one is within that margin. Signs are counted likewise. A percentage is null where the mean size is within the margin. Agreement between methods doesn't show that they're right.", "quantities": [{"quantity": "drift_lost", "methods_and_checks": ["Plane-wave PAW DFT in the DFT code gave the probabilities with which the face reflects each Bloch state at the Fermi level of a half-infinite crystal into each other one. Boltzmann's equation then gave what that costs a current along the face, with the crystal's own band velocities and one mean free path for all states. Nothing is fitted. Structures were relaxed in r²SCAN (with rVV10 under a sheet), in cells about 1 nm wide, but for steps and ordered layers. A learned potential first relaxed any defects and roughness, and annealed or melted any cover that was laid at random, which may have ordered. All methods share those structures. Faces and their endings were chosen by their geometry, and not by their energies. drift_lost is 0 for a face that keeps every electron's velocity along it, and 1 for a diffuse one, and it passes 1 where electrons are turned back. One minus it is the specularity that gives a thick film the same resistivity under Fuchs' boundary condition on this crystal's own Fermi surface. That isn't the one that the free-electron formula would fit, nor the share that keeps its wavevector. The added resistivity times the thickness is for one such face on a film that is much thicker than the mean free path, and doesn't depend on that path. Both are means over the current's directions in the face, unless one is named. A point defect's cross-section is the rise in drift_lost over the flat bare face's, times the area for each defect. The atoms are frozen. Left out are roughness on scales beyond the cell, any conduction by surface states or by a covering layer itself, collisions while an electron lingers at the face, and a thin film's own quantised bands. This method missed its lab check. The main method differed from 14 measured rises in resistivity of thin single-crystal films, of 6 elemental metals, by a factor of 1.8 on average (all too low), with a guessed roughness or cover and the other face diffuse. In the one magnet it was over fourfold too low. It differed from 12 measured effects of covering or roughening a face by a factor of 2.0 on average, and on differences between one metal's covers did hardly better than predicting none. Nearly all of those measurements are from one laboratory. No compound has a firm check. Earlier calculations of scattering at faces missed too. For adsorbates in eight small cells, a cutoff of 570 eV, a thicker slab and a denser self-consistent mesh each moved drift_lost by at most 1.5%, four times the summed k-points by at most 3% (but one bare face's by 7%), and a deeper and finer relaxation by at most 6%. Cells 1.5 times as wide moved it by at most 3% for four rough faces and by +13% for an oxidised one, and raised four lone adsorbates' cross-sections by 0 to 23%. A smearing of 0.2 eV can itself change a face's reflections. Quantum wave packets, in tight-binding models fitted to DFT, were run on wide unrelaxed films 4 to 10 nm thick, with a lifetime of 15 fs. Their rise over the bulk's resistivity was the following multiple of this model's for the same finite film: 1.07 to 1.4 for rough Cu(111) and Cu(100), 1.4 to 1.6 for rough Rh(111), 1.6 to 2.4 for rough Mo(100), 0.8 to 0.9 for flat Cu(111), 1.2 to 1.3 for flat Rh(111), and 1.6 to 1.9 for flat Mo(100). On flat Cu(100) they gave a rise of 2 to 4%, where this model gives under 0.5%."]}]}